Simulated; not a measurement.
{"formula": "RbHgAsCl6", "space_group": "P312", "property": "band gap", "method": {"name": "HSE06, without phonons or spin–orbit coupling, but for the values that name the coupling", "program": "dft", "known_error": "In our tests on 150 semiconductors to which it gave 1 to 4 eV, HSE06 missed the measured gap by 0.3 eV on average, and was up to about 1 eV too narrow in ionic ones."}, "notes": ["The change that spin–orbit coupling makes to the gap is from HSE06 made self-consistent with it."], "values": {"band_gap_eV": 3.78, "gap_type": "indirect", "valence_top_at": "A", "conduction_bottom_at": "Γ", "least_direct_gap_eV": 4.03, "least_direct_gap_at": "Γ", "band_gap_with_spin_orbit_eV": 3.78, "least_direct_gap_with_spin_orbit_eV": 4.03}, "structure": {"cell": {"a": 6.731, "c": 7.035}, "sites": [["Rb", "1a", 0, 0, 0], ["Hg", "1d", "1/3", "2/3", 0.5], ["As", "1f", "2/3", "1/3", 0.5], ["Cl", "6l", 0.3811, 0.0184, 0.2898]], "relaxed_in": "r²SCAN+rVV10", "starting_structure": "a calculated one from the Alexandria database"}, "ground_state": {"method": "r²SCAN+rVV10", "program": "dft", "energy_above_hull_meV_per_atom": 86, "band_gap_eV": 3.06, "band_gap_with_spin_orbit_eV": 3.06, "magnetic_order": "none"}, "run_times": {"this_property": ["HSE06 single point with band energies, 2 runs (9 atoms, 3×3×3 k-mesh): 18 s (bands at 1 k-point) and 20 s (bands at 6 k-points) on 16 vCPUs (Intel Xeon).", "HSE06+SOC single point with band energies (9 atoms, 3×3×3 k-mesh, bands at 1 k-point): 1.9 min on 16 vCPUs (Intel Xeon).", "Together these used 41 vCPU-minutes."]}}